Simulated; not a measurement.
{"formula": "YRuSi", "space_group": "Pnma", "property": "phonon spectrum", "method": {"name": "harmonic phonons by finite displacements in r²SCAN", "program": "The DFT code for the forces and phonopy 4.13 for the interpolation, with our own scripts for the force constants and sums", "known_error": "In our tests on crystals that r²SCAN makes metals without moments, the entropy at 298 K was typically 2% from the measured one and at worst 13% too low (13 crystals), the highest optical frequency at Γ, without any longitudinal shift, typically 4% and at worst 14% (14), and the zone's boundary wasn't tested."}, "notes": ["The force constants are from frozen waves at 10 distinct wavevectors, on a superlattice that is at least 14 Å across.", "The electrons are smeared by 0.15 eV, which weakens any anomaly that comes from the Fermi surface.", "The sums over the modes are given whether or not the crystal survives to each temperature, and leave out anharmonicity, thermal expansion and the electrons' part.", "The k-points can move a metal's low modes far: in our tests a denser mesh raised one by half in one metal, and made a large imaginary one real in another.", "An instability that the Fermi surface causes between the calculated wavevectors could be missed, as could a weak one to a uniform strain.", "The Debye temperature is that of a Debye spectrum with the same mean frequency, and can lie far from the usual one, which rests on the sound waves.", "The dispersion's lines are in the reciprocal axes of the conventional cell, and run from Γ up to the wave that doubles the primitive cell. A point with * is interpolated, which is least sure for the lowest branches, and can make a real mode imaginary.", "Wavevectors q are in the reciprocal axes of the conventional cell.", "The remaining notes are on the crystal's structure and ground state.", "A real form can lie above another if it is made at high pressure or temperature. DFT can also misrank two forms, as r²SCAN puts rutile above anatase, and hcp Co above bcc."], "caution": "The crystal's structure or ground state is in some doubt; see the notes after the results.", "values": {"has_imaginary_modes": false, "highest_frequency_cm-1": 360, "optical_frequencies_at_gamma_cm-1": [118, 121, 124, 129, 130, 131, 136, 138, 140, 148, 153, 153, 154, 162, 163, 173, 174, 175, 183, 183, 188, 252, 259, 276, 280, 307, 309, 320, 324, 340, 342, 346, 354], "frequencies_at_zone_boundary_cm-1": {"q = (0, 0, 1/2)": [66, 66, 77, 77, 106, 106, 126, 126, 131, 131, 140, 140, 143, 143, 146, 146, 162, 162, 177, 177, 182, 182, 191, 191, 263, 263, 268, 268, 312, 312, 320, 320, 343, 343, 351, 351], "q = (1/2, 0, 0)": [68, 68, 78, 78, 114, 114, 122, 122, 132, 132, 143, 143, 151, 151, 160, 160, 168, 168, 171, 171, 176, 176, 186, 186, 256, 256, 274, 274, 313, 313, 317, 317, 333, 333, 346, 346], "q = (1/2, 0, 1/2)": [77, 77, 91, 91, 101, 101, 122, 122, 135, 135, 150, 150, 157, 157, 158, 158, 160, 160, 169, 169, 175, 175, 185, 185, 261, 261, 268, 268, 316, 316, 316, 316, 338, 338, 345, 345], "q = (0, 1/2, 0)": [96, 96, 110, 110, 112, 112, 122, 122, 133, 133, 143, 143, 150, 150, 156, 156, 156, 156, 171, 171, 180, 180, 182, 182, 252, 252, 256, 256, 316, 316, 325, 325, 336, 336, 358, 358], "q = (0, 1/2, 1/2)": [96, 96, 105, 105, 115, 115, 122, 122, 133, 133, 138, 138, 153, 153, 154, 154, 162, 162, 172, 172, 186, 186, 188, 188, 246, 246, 254, 254, 319, 319, 324, 324, 347, 347, 348, 348], "q = (1/2, 1/2, 0)": [107, 107, 107, 107, 123, 123, 123, 123, 135, 135, 135, 135, 147, 147, 147, 147, 167, 167, 167, 167, 182, 182, 182, 182, 252, 252, 252, 252, 323, 323, 323, 323, 342, 342, 342, 342], "q = (1/2, 1/2, 1/2)": [108, 108, 108, 108, 126, 126, 126, 126, 138, 138, 138, 138, 150, 150, 150, 150, 164, 164, 164, 164, 184, 184, 184, 184, 249, 249, 249, 249, 320, 320, 320, 320, 344, 344, 344, 344]}, "dispersion_cm-1": {"(ζ, 0, 0)": {"ζ = 0": [0, 0, 0, 118, 121, 124, 129, 130, 131, 136, 138, 140, 148, 153, 153, 154, 162, 163, 173, 174, 175, 183, 183, 188, 252, 259, 276, 280, 307, 309, 320, 324, 340, 342, 346, 354], "ζ = 1/4*": [32, 41, 67, 102, 107, 119, 121, 130, 132, 139, 141, 148, 148, 154, 156, 158, 160, 165, 170, 173, 179, 181, 182, 188, 253, 258, 275, 278, 308, 312, 318, 322, 336, 338, 345, 351], "ζ = 1/2": [68, 68, 78, 78, 114, 114, 122, 122, 132, 132, 143, 143, 151, 151, 160, 160, 168, 168, 171, 171, 176, 176, 186, 186, 256, 256, 274, 274, 313, 313, 317, 317, 333, 333, 346, 346]}, "(0, ζ, 0)": {"ζ = 0": [0, 0, 0, 118, 121, 124, 129, 130, 131, 136, 138, 140, 148, 153, 153, 154, 162, 163, 173, 174, 175, 183, 183, 188, 252, 259, 276, 280, 307, 309, 320, 324, 340, 342, 346, 354], "ζ = 1/4*": [62, 64, 98, 106, 119, 123, 128, 128, 129, 133, 136, 141, 142, 146, 151, 156, 157, 158, 159, 167, 174, 182, 184, 190, 248, 254, 263, 266, 315, 320, 321, 324, 339, 343, 343, 358], "ζ = 1/2": [96, 96, 110, 110, 112, 112, 122, 122, 133, 133, 143, 143, 150, 150, 156, 156, 156, 156, 171, 171, 180, 180, 182, 182, 252, 252, 256, 256, 316, 316, 325, 325, 336, 336, 358, 358]}, "(0, 0, ζ)": {"ζ = 0": [0, 0, 0, 118, 121, 124, 129, 130, 131, 136, 138, 140, 148, 153, 153, 154, 162, 163, 173, 174, 175, 183, 183, 188, 252, 259, 276, 280, 307, 309, 320, 324, 340, 342, 346, 354], "ζ = 1/4*": [32, 39, 57, 100, 111, 121, 129, 130, 133, 136, 136, 141, 142, 148, 150, 154, 161, 163, 167, 175, 182, 182, 184, 194, 257, 259, 271, 277, 309, 311, 320, 323, 342, 343, 347, 354], "ζ = 1/2": [66, 66, 77, 77, 106, 106, 126, 126, 131, 131, 140, 140, 143, 143, 146, 146, 162, 162, 177, 177, 182, 182, 191, 191, 263, 263, 268, 268, 312, 312, 320, 320, 343, 343, 351, 351]}}, "density_of_states": {"bin_width_cm-1": 20, "percent_of_modes": [0, 0, 1, 2, 5, 9, 13, 16, 15, 7, 0, 0, 8, 3, 0, 6, 8, 8, 0]}, "mean_frequency_cm-1": 196, "mean_frequency_by_element_cm-1": {"Y": 148, "Ru": 151, "Si": 289}, "debye_temperature_of_the_mean_frequency_K": 376, "widest_gap_cm-1": 51, "branch_groups": [{"branches": 24, "range_cm-1": [0, 195], "kinetic_energy_percent": {"Ru": 48, "Y": 47}}, {"branches": 4, "range_cm-1": [246, 280], "kinetic_energy_percent": {"Si": 87}}, {"branches": 4, "range_cm-1": [307, 326], "kinetic_energy_percent": {"Si": 91}}, {"branches": 4, "range_cm-1": [333, 360], "kinetic_energy_percent": {"Si": 91}}], "zero_point_energy_meV_per_atom": 36.4, "vibrational_free_energy_meV_per_atom": {"50 K": 36, "100 K": 33, "200 K": 18, "298 K": -9, "600 K": -131, "1000 K": -352}, "vibrational_entropy_J_per_K_mol_atoms": {"50 K": 2.1, "100 K": 8.8, "200 K": 21.1, "298 K": 29.9, "600 K": 46.5, "1000 K": 59.1}, "isochoric_heat_capacity_J_per_K_mol_atoms": {"50 K": 5.5, "100 K": 14.0, "200 K": 20.8, "298 K": 22.9, "600 K": 24.4, "1000 K": 24.7}, "isochoric_specific_heat_at_298_K_J_per_g_K": 0.315, "mean_on_site_force_constant_N_per_m": {"Y": 128, "Ru": 148, "Si": 145}, "rms_displacement_along_one_axis_at_298_K_Å": {"Y": 0.075, "Ru": 0.069, "Si": 0.075}, "rms_displacement_along_one_axis_at_0_K_Å": {"Y": 0.038, "Ru": 0.035, "Si": 0.048}, "rms_displacement_by_axis_at_298_K_Å": {"Y": {"a": 0.076, "b": 0.074, "c": 0.074}, "Ru": {"a": 0.067, "b": 0.067, "c": 0.074}, "Si": {"a": 0.069, "b": 0.071, "c": 0.084}}}, "structure": {"cell": {"a": 6.997, "b": 4.322, "c": 7.084}, "sites": [["Y", "4c", 0.0138, 0.25, 0.1871], ["Ru", "4c", 0.3477, 0.25, 0.9329], ["Si", "4c", 0.1942, 0.25, 0.6054]], "relaxed_in": "r²SCAN", "starting_structure": "a calculated one from the Materials Project"}, "ground_state": {"method": "r²SCAN", "program": "dft", "energy_above_hull_meV_per_atom": 20, "magnetic_order": "none"}, "notes_on_the_results": {"notes": ["The zone's boundary is listed only where a wave doubles the cell. The softest mode there has 48% of its kinetic energy on Y, 41% on Ru and 11% on Si, and moves the atoms mostly along a. Y moves furthest.", "The remaining notes are on the crystal's structure and ground state.", "The crystal lies 20 meV per atom above another structure of this formula, one built by analogy with a form of GdRuSi, in space group P4/nmm."]}, "run_times": {"this_property": ["r²SCAN single point, 69 runs: from 19 s (12 atoms, 512 k-points) to 7.6 min (48 atoms, 128 k-points) on 16 vCPUs (AMD EPYC), summing to 1.8 h.", "phonopy, phonon spectrum and thermal properties from given force constants (12 atoms): 1 s on 4 vCPUs (AMD EPYC).", "phonopy, phonon density of states from given force constants (12 atoms): 1 s on 4 vCPUs (AMD EPYC).", "phonopy, phonon dispersion from given force constants (12 atoms): 1 s on 4 vCPUs (AMD EPYC).", "Together these used 29 vCPU-hours."]}}